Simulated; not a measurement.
{"formula": "YB12", "space_group": "Fm-3m", "property": "lattice thermal conductivity", "of": {"temperature_K": 600}, "method": {"name": "the phonons' Boltzmann equation with three-phonon, four-phonon and isotope scattering but none by electrons, and wave-like tunnelling between branches, on forces from r²SCAN", "program": "The DFT code, phono3py 4.13 and FourPhonon 1.3, with our own scripts for the force constants", "known_error": "In our test on six metals, against the lattice's part in published calculations that have the electrons' scattering, three came within 15% and three were about 2 to 4 times too high, and four carbides and nitrides that we checked for their high values were 4 to 9 times too high."}, "notes": ["The conductivity is a mean over directions, for the perfect lattice as it is at 0 K, whether or not that survives to this temperature.", "The force constants were fitted to the forces in 46 randomly displaced supercells, without the long-range forces of Born charges, which need a gap.", "In r²SCAN the crystal has no gap, or one of under 0.1 eV. Heat that electrons carry, which is most of a good metal's, is left out, and so is their scattering of phonons. In our test, InAs, InSb and black phosphorus, whose calculated gaps are under 0.1 eV, came within 13% of their measured conductivities. Cu, TiC and θ-TaN came within 15% of the lattice's part in published calculations that have that scattering, but W was 4 times as high. Al was about 2 to 3.5 times as high as published even without it.", "The strongest bonds set the cubic forces' share, which says little of a loosely held atom.", "The carriers' medians are weighted by the heat that each mode carries, and that of the free path needn't be the product of the other two. These medians follow whichever modes still carry the heat, so more scattering can raise them.", "Branches are counted from the lowest at each wavevector.", "The phonons' mesh has 729 wavevectors, and a listed mode's share of the heat is that of all its equivalent wavevectors together. The modes nearest Γ also stand for the longer waves that the mesh misses, so their shares, and those of the lowest frequencies, depend on the mesh.", "Tunnelling between branches is in the conductivity, and is left out of the shares of the heat and of the medians. Tunnelling isn't calculated again for any figure in grains, with one isotope or without four-phonon scattering.", "The grains' walls are taken to scatter every phonon.", "The heat capacity and the diffusivity too are the vibrations' alone.", "The supercells' electrons are smeared by 0.2 eV, which weakens any anomaly that comes from the Fermi surface.", "Wavevectors q are in the reciprocal axes of the conventional cell."], "values": {"conductivity_W_per_m_K": 15, "isotopically_pure_conductivity_W_per_m_K": 16, "conductivity_in_100_nm_grains_W_per_m_K": 12, "lattice_thermal_diffusivity_mm2_per_s": 3.7, "isochoric_heat_capacity_MJ_per_m3_K": 4.18, "heat_carriers": {"median_free_path_nm": 13, "median_speed_km_per_s": 6.1, "median_lifetime_ps": 1.9, "percent_of_heat_capacity_that_carries_half_the_heat": 1.6}, "frequency_below_which_heat_is_carried_cm-1": {"50%": 232, "90%": 574}, "percent_of_heat_by_frequency_cm-1": {"0 to 100": 17, "100 to 200": 33, "200 to 300": 11, "300 to 400": 14, "400 to 500": 11, "500 to 600": 6, "600 to 700": 5, "over 700": 4}, "percent_of_heat_by_branch": {"1": 15, "2": 17, "3": 17, "4": 1, "5": 7, "6": 3, "7 to 39": 40}, "modes_that_carry_the_most_heat": [{"branch": 3, "at": "q = (1/9, 1/9, 1/9)", "equivalent_wavevectors": 8, "frequency_cm-1": 103, "speed_km_per_s": 10, "lifetime_ps": 15, "percent_of_heat": 9.0}, {"branch": 3, "at": "q = (2/9, 0, 0)", "equivalent_wavevectors": 6, "frequency_cm-1": 108, "speed_km_per_s": 9.8, "lifetime_ps": 15, "percent_of_heat": 5.7}, {"branch": 1, "at": "q = (2/9, 0, 0)", "equivalent_wavevectors": 6, "frequency_cm-1": 80, "speed_km_per_s": 7.3, "lifetime_ps": 19, "percent_of_heat": 3.9}, {"branch": 2, "at": "q = (2/9, 0, 0)", "equivalent_wavevectors": 6, "frequency_cm-1": 80, "speed_km_per_s": 7.3, "lifetime_ps": 19, "percent_of_heat": 3.9}, {"branch": 2, "at": "q = (1/3, 1/9, 1/9)", "equivalent_wavevectors": 24, "frequency_cm-1": 117, "speed_km_per_s": 6.1, "lifetime_ps": 7.9, "percent_of_heat": 3.5}, {"branch": 2, "at": "q = (1/9, 1/9, 1/9)", "equivalent_wavevectors": 8, "frequency_cm-1": 61, "speed_km_per_s": 6.5, "lifetime_ps": 13, "percent_of_heat": 3.2}, {"branch": 1, "at": "q = (1/9, 1/9, 1/9)", "equivalent_wavevectors": 8, "frequency_cm-1": 61, "speed_km_per_s": 6.5, "lifetime_ps": 13, "percent_of_heat": 3.2}, {"branch": 1, "at": "q = (2/9, 2/9, 0)", "equivalent_wavevectors": 12, "frequency_cm-1": 91, "speed_km_per_s": 6.0, "lifetime_ps": 10, "percent_of_heat": 2.5}], "heat_capacity_weighted_anharmonic_linewidth_percent_of_frequency": 1.7, "cubic_forces_at_classical_thermal_displacements_percent_of_harmonic": 19, "four_phonon_percent_of_heat_carrying_phonons_scattering": 5, "tunnelling_percent_of_conductivity": 9}, "structure": {"cell": {"a": 7.49}, "sites": [["Y", "4a", 0, 0, 0], ["B", "48i", 0.5, 0.1689, 0.1689]], "relaxed_in": "r²SCAN", "starting_structure": "a measured one from the Crystallography Open Database"}, "ground_state": {"method": "r²SCAN", "program": "dft", "energy_above_hull_meV_per_atom": 0, "magnetic_order": "none"}, "notes_on_the_results": {"notes": ["The conductivity would be 5% higher without four-phonon scattering, and 1% lower in the relaxation-time approximation.", "Our own correction for the longest sound waves, which phono3py's mesh samples poorly, gives 12% of the conductivity.", "A separate calculation of its harmonic spectrum, by frozen waves, found no imaginary mode at its own wavevectors."]}, "run_times": {"this_property": ["Drawing of randomly displaced supercells: 1 s on 4 vCPUs (AMD EPYC).", "r²SCAN single point, 50 runs: from 4 s (39 atoms, 50 k-points) to 31 s (65 atoms, 30 k-points) on 16 vCPUs, summing to 12 min.", "phono3py and FourPhonon, phonon Boltzmann transport with three-phonon scattering and randomly sampled four-phonon processes, after a fit of force constants to given forces (13 atoms, 729 three-phonon q-points): 71 s on 16 vCPUs (AMD EPYC).", "Together these used 3.5 vCPU-hours."]}}